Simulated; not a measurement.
{"series": "Li on Al's site in AlN, at each charge, as a scatterer of heat", "what_changes": "the charge", "about": "These values are gathered from the members' own records, and the series may have further members that aren't given here. A pair of members is compared in the methods that have both. The methods disagree on it if two put it in opposite orders, each by more than any stated margin, and it's otherwise too close to tell if one is within that margin. Signs are counted likewise. A percentage is null where the mean size is within the margin. Agreement between methods doesn't show that they're right.", "quantities": [{"quantity": "the thermal resistivity that 1e20 defects per cm³ add at 300 K, in m K/kW", "methods_and_checks": ["Each value is from VASP's force constants in that method, our T-matrix for one defect, and phono3py's Boltzmann equation, with our own sum over the three lowest branches. HSE06 and PBEsol take part of their force constants from r²SCAN, so the three aren't independent. Scattering by free carriers is left out, and for dopants that give them the measured added resistivity is typically four times r²SCAN's. For other impurities r²SCAN's is typically off by a factor of 1.6, either way. Both missed our pass mark of 1.5. Defects nearly always lower the conductivity, so the tally of signs says little here."], "members": [{"member": "a charge of 0", "note": "It's rough in r²SCAN and PBEsol, for a reason that its own record gives.", "r²SCAN": 4.49, "PBEsol": 4.8}, {"member": "a charge of −2", "r²SCAN": 1.64, "HSE06": 1.67, "PBEsol": 1.86}], "agreement": {"all methods": {"on_each_member's_sign": {"agree": 2, "disagree": 0}, "on_each_pair's_order": {"agree": 1, "disagree": 0}}, "PBEsol against r²SCAN": {"on_each_member's_sign": {"agree": 2, "disagree": 0}, "on_each_pair's_order": {"agree": 1, "disagree": 0}, "mean_difference": 0.265, "mean_absolute_difference_as_percent_of_the_mean_size": 8.6, "mean_absolute_difference_in_changes_between_members_as_percent_of_their_mean_size": 3.2}}}, {"quantity": "the fall in the conductivity, as a mean over directions, at 300 K with 1e20 defects per cm³, in per cent", "methods_and_checks": ["Each value is from VASP's force constants in that method, our T-matrix for one defect, and phono3py's Boltzmann equation, with our own sum over the three lowest branches. HSE06 and PBEsol take part of their force constants from r²SCAN, so the three aren't independent. Scattering by free carriers is left out, and for dopants that give them the measured added resistivity is typically four times r²SCAN's. For other impurities r²SCAN's is typically off by a factor of 1.6, either way. Both missed our pass mark of 1.5. Defects nearly always lower the conductivity, so the tally of signs says little here."], "members": [{"member": "a charge of 0", "note": "It's rough in r²SCAN and PBEsol, for a reason that its own record gives.", "r²SCAN": 60.3, "PBEsol": 59.7}, {"member": "a charge of −2", "r²SCAN": 35.8, "HSE06": 35.8, "PBEsol": 36.4}], "agreement": {"margin": 1.0, "all methods": {"on_each_member's_sign": {"agree": 2, "disagree": 0}, "on_each_pair's_order": {"agree": 1, "disagree": 0}}, "PBEsol against r²SCAN": {"on_each_member's_sign": {"agree": 2, "disagree": 0}, "on_each_pair's_order": {"agree": 1, "disagree": 0}, "mean_difference": 0.0, "mean_absolute_difference_as_percent_of_the_mean_size": 1.2, "mean_absolute_difference_in_changes_between_members_as_percent_of_their_mean_size": 4.9}}}, {"quantity": "the guest's mean stiffness against being moved alone, as a change in per cent from that of the atom that it replaces", "methods_and_checks": ["Each value is from VASP's force constants in that method, our T-matrix for one defect, and phono3py's Boltzmann equation, with our own sum over the three lowest branches. HSE06 and PBEsol take part of their force constants from r²SCAN, so the three aren't independent. Scattering by free carriers is left out, and for dopants that give them the measured added resistivity is typically four times r²SCAN's. For other impurities r²SCAN's is typically off by a factor of 1.6, either way. Both missed our pass mark of 1.5."], "members": [{"member": "a charge of 0", "note": "It's rough in r²SCAN and PBEsol, for a reason that its own record gives.", "r²SCAN": -79.0, "PBEsol": -78.0}, {"member": "a charge of −2", "r²SCAN": -72.0, "HSE06": -73.0, "PBEsol": -72.0}], "agreement": {"margin": 2.0, "all methods": {"on_each_member's_sign": {"agree": 2, "disagree": 0}, "on_each_pair's_order": {"agree": 1, "disagree": 0}}, "PBEsol against r²SCAN": {"on_each_member's_sign": {"agree": 2, "disagree": 0}, "on_each_pair's_order": {"agree": 1, "disagree": 0}, "mean_difference": 0.5, "mean_absolute_difference_as_percent_of_the_mean_size": 0.7, "mean_absolute_difference_in_changes_between_members_as_percent_of_their_mean_size": 14.3}}}]}